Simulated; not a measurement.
{"formula": "NiAgZn2", "space_group": "P4/mmm", "property": "orbital make-up of the electronic states", "method": {"name": "r²SCAN, with Löwdin's projections of the states", "program": "our DFT code", "known_error": "In our tests on 61 crystals, our DFT code and VASP agreed within 0.05 eV on a centre and 1 point on a share nine times in ten, but another choice of orbitals often changes a share by 10 to 60% of itself, and typically moves a centre by 0.1 eV, or by 0.3 for an early metal's d and 0.7 for a metal's p."}, "notes": ["Our DFT code projects the states on free atoms' orbitals, made orthogonal by Löwdin's method, and our own script averages over energy, so counts and shares are approximate.", "A shell's centre is the mean energy of the middle 80% of its filled states, over all its element's atoms, and its marks are the means around their 10% and 90% points. Its count includes its share of the bonds, so a formally empty shell has one too.", "In our tests against measurement (in arXiv:1505.05245 and arXiv:2007.11150), r²SCAN put the d states of Zn and Cd 1.6 to 3.2 eV too high.", "Energies are from the Fermi level, and states are counted down to −12 eV, or −17 for Zn 3d. A shell may have gaps between its marks, so its centre is a mean and needn't be a level. Weight in a distant band can pull a mark far out, and the centre too.", "Densities of states are of both spins, and are converged to about 5%, except beside narrow peaks and in dips. Those at the Fermi level are averaged over about 0.1 eV, so beside a steep edge they take in its tail."], "caution": "Some of these results are doubtful; see the notes after them.", "structure": {"cell": {"a": 2.793, "c": 6.961}, "sites": [["Ni", "1a", 0, 0, 0], ["Ag", "1b", 0, 0, 0.5], ["Zn", "2h", 0.5, 0.5, 0.216]], "relaxed_in": "r²SCAN", "starting_structure": "a calculated one from the Alexandria database"}, "values": {"filled_shells": {"Ni 3d": {"electrons_per_atom": 9.1, "centre_eV": -1.93, "lower_mark_eV": -3.4, "upper_mark_eV": -1.1}, "Ag 4d": {"electrons_per_atom": 9.9, "centre_eV": -5.42, "lower_mark_eV": -7.0, "upper_mark_eV": -4.2}, "Zn 3d": {"electrons_per_atom": 10.0, "centre_eV": -7.63, "lower_mark_eV": -8.1, "upper_mark_eV": -6.9}}, "states_at_the_fermi_level_per_eV_per_atom": 0.33, "mean_states_per_eV_per_atom_in_ranges_from_the_fermi_level": {"−1.5 to 0 eV": 0.67, "−0.3 to 0 eV": 0.31, "0 to 0.3 eV": 0.39, "0 to 1.5 eV": 0.29}, "shares_at_the_fermi_level_percent": {"Ni 3d": 37, "Ag 4d": 3, "Zn 3d": 1, "the rest": 59}, "states_at_the_fermi_level_per_eV_per_atom_of_its_element": {"Ni 3d": 0.48, "Ag 4d": 0.04, "Zn 3d": 0.007}}, "ground_state": {"method": "r²SCAN", "program": "our DFT code", "energy_above_hull_meV_per_atom": 31, "magnetic_order": "ferromagnetic", "kind_of_order_is_decided_in_this_method": false}, "notes_on_the_results": {"notes": ["Within 1.5 eV of the Fermi level the density of states, per eV and atom and averaged over about 0.1 eV, is highest (1.87) at −1.45 eV. It stays above half of that from −2.43 to −1.18 eV, which reaches beyond those 1.5 eV. Within 1.5 eV of the Fermi level it is lowest (0.20) at the upper end of that range.", "The rest of the states lies in shells that aren't named, such as most elements' outer s, or in no orbital, as between the atoms. At the Fermi level it is so large that the named shells are a poor description. Most metals' empty p shells aren't projected on, so their neighbours' counts and shares take in part of that weight.", "The remaining notes are on the crystal's structure and ground state.", "The magnetic order is undecided, since the lowest states are too close to rank with confidence. DFT often gives a metal weak moments that the real one lacks, so this one's may not be real."]}, "run_times": {"this_property": ["Our DFT code, r²SCAN single point with density of states (4 atoms, 845 k-points, 5,290-point k-mesh for the density of states, spin-polarised): 42 s on 4 vCPUs (AMD EPYC)."]}}